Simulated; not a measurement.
{"formula": "ScRuSi", "space_group": "P-62m", "property": "vacancy", "of": {"defect": "Sc vacancy", "charge": 0}, "method": {"name": "r²SCAN supercell, relaxed in a fixed cell", "program": "dft", "known_error": "In 25 pure metals the vacancy's energy was 0.3 eV from the measured one on average and up to 1.1 eV off; no alloy or metallic compound was checked, and of magnetic compounds only two oxides, whose O vacancies were 0.3 and 0.9 eV too high."}, "notes": ["It is in a supercell of 54 atoms that repeats every 9.6 Å.", "In the compound the chemical potential of Sc is at most its element's, and wherever it is lower, the vacancy costs less by as much."], "caution": "Some of these results are doubtful; see the notes after them.", "values": {"formation_energy_with_its_atom_put_in_its_element_eV": 3.78, "the_same_with_no_atom_moved_eV": 4.74, "element_as": "hcp Sc (space group P6_3/mmc, ferromagnetic in r²SCAN, unlike the real metal; the moments lower that metal by about 40 meV per Sc atom)", "change_of_net_moment_muB": 0.0}, "structure": {"cell": {"a": 6.894, "c": 3.357}, "sites": [["Sc", "3f", 0.4009, 0, 0], ["Ru", "3g", 0.7484, 0, 0.5], ["Si", "1a", 0, 0, 0], ["Si", "2d", "1/3", "2/3", 0.5]], "relaxed_in": "r²SCAN", "starting_structure": "a calculated one from the Materials Project"}, "ground_state": {"method": "r²SCAN", "program": "dft", "energy_above_hull_meV_per_atom": 0, "magnetic_order": "none"}, "notes_on_the_results": {"notes": ["Relaxing moves the nearest atoms: 5 Si by 0.15 to 0.38 Å inwards; 6 Ru by 0.02 Å outwards on average. The distances that shorten by 0.4 Å or more, to under 3.6 Å, are 2 Si–Si from 3.36 to 2.69 Å and 1 Si–Si from 3.98 to 3.55 Å.", "The defect shifts the Fermi level of so small a cell, so the energy can lie 0.5 eV above a lone defect's.", "A learned potential (PET-OMat) gave DFT its first guess, and found no other low minimum by pushing the atoms around this vacancy. From the undistorted crystal, DFT reached the same energy.", "The remaining notes are on the crystal's structure and ground state.", "Learned potentials relaxed some other structures of this formula and put them higher, and DFT didn't calculate them, so one may still be lower."]}, "run_times": {"this_property": ["The learned potential PET-OMat, relaxations of a supercell with a vacancy (53 atoms, 1 defect position): 29 s on 16 vCPUs (AMD EPYC).", "r²SCAN relaxation in a fixed cell, 3 runs (3×3×3 k-mesh): from 41 s (53 atoms, 5 steps) to 63 s (53 atoms, 7 steps) on 16 vCPUs (AMD EPYC), summing to 2.5 min.", "r²SCAN single point, 7 runs: from 29 s (53 atoms, 3×3×3 k-mesh) to 2.0 min (53 atoms, 175 k-points) on 16 vCPUs (AMD EPYC), summing to 7.7 min.", "r²SCAN single point (9 atoms, 162 k-points): 10 s on 4 vCPUs (AMD EPYC).", "Together these used 2.9 vCPU-hours.", "Its runs, timed or not, include those on the perfect crystal, but not any shared ones behind its element's energy."]}}